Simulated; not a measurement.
{"formula": "Cu2HgSiS4", "space_group": "Pmn2_1", "property": "self-trapping of a carrier as a small polaron", "of": {"carrier": "hole"}, "method": {"name": "r²SCAN supercell at one k-point, searched from several distortions in PBEsol, with the carrier's self-interaction avoided by taking its energy from an orbital of the distorted, neutral cell and its forces from a run with a twentieth of it", "program": "VASP 6.6.1, with our DFT code for the permittivities", "known_error": "In 34 cases in oxides and halides, of which only three were free holes, it agreed with measurement on whether a carrier traps itself."}, "notes": ["A starting distortion around a single atom was calculated for Cu and S, and for no other element.", "Only a few of the crystal's bonds and sites were distorted, so a trap elsewhere isn't ruled out.", "The values leave out spin–orbit coupling.", "The remaining notes are on the crystal's structure and ground state.", "r²SCAN puts Cu's and Ag's filled d levels too high, so such a compound's gap is typically 0.6 to 1.1 eV too narrow, and can close."], "values": {"trapping_energy_eV": 0.0}, "structure": {"cell": {"a": 7.609, "b": 6.447, "c": 6.266}, "sites": [["Cu", "4b", 0.2489, 0.1734, 0], ["Hg", "2a", 0, 0.3478, 0.4948], ["Si", "2a", 0, 0.6813, 0.0055], ["S", "2a", 0, 0.3576, 0.0893], ["S", "2a", 0, 0.7116, 0.6647], ["S", "4b", 0.2228, 0.8407, 0.1362]], "relaxed_in": "r²SCAN", "starting_structure": "a calculated one from the Materials Project"}, "ground_state": {"method": "r²SCAN", "program": "our DFT code", "energy_above_hull_meV_per_atom": 0, "magnetic_order": "none"}, "notes_on_the_results": {"notes": ["The supercell has 64 atoms, and its images lie 11.8 Å apart. In that cell, at one mean-value k-point, away from Γ, VASP relaxed seven starting distortions with PBEsol, in which none bound the hole, and then the likeliest of them with r²SCAN. In r²SCAN, at that k-point, the undistorted cell's highest filled orbital is 69% on Cu and 29% on S, counting only what lies within spheres about the atoms.", "No self-trapped hole was found. From the likeliest starting structure it spread too far to count as localised in both functionals, even when the forces that it exerts on the atoms were artificially increased. So the trapping energy is given as 0. A large polaron, wider than the cell, isn't ruled out."]}, "run_times": {"this_property": ["Our DFT code, r²SCAN single point (16 atoms, 36 k-points): 13 s on 4 vCPUs (AMD EPYC).", "Our DFT code, r²SCAN DFPT Γ-point phonons, permittivity and Born charges with their ground state (16 atoms, 120 k-points, 504-point k-mesh for the density and further k-points of its own for the field's response): 3.1 min on 16 vCPUs (AMD EPYC)."]}}